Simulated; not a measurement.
{"formula": "TlBS2", "space_group": "R-3m", "property": "effective masses", "method": {"name": "r²SCAN without spin–orbit coupling or phonons, as the bare bands' conductivity masses, averaged over each edge's carriers at 300 K", "program": "The DFT code and BoltzTraP2 26.3.1", "known_error": "In our tests against HSE06 with spin–orbit coupling, r²SCAN's mean masses were 8% off for the electrons of 12 semiconductors and 13% off for the holes of nine, which were mostly too light."}, "notes": ["A carrier's mass is the harmonic mean over directions.", "The distance to the next band is the least at one k-point, among the states within 0.1 eV of the edge.", "Spin–orbit coupling on its heavy atoms can change the masses markedly.", "Coordinates of k are in the reciprocal axes of the conventional cell.", "The remaining notes are on the crystal's structure and ground state.", "The gap in r²SCAN is typically 20 to 30% too narrow, by our tests."], "values": {"electron_mass_mₑ": 1.2, "electron_masses_by_direction_mₑ": {"in the ab plane": 1.6, "along c": 0.81}, "electron_density_of_states_mass_mₑ": 1.9, "effective_density_of_conduction_states_at_300_K_per_cm3": 6.8e+19, "conduction_bottom_at": "Γ", "distance_to_the_next_conduction_band_eV": 0.4, "hole_mass_mₑ": 2.4, "hole_masses_by_direction_mₑ": {"in the ab plane": 2.1, "along c": 3.5}, "hole_density_of_states_mass_mₑ": 6.8, "effective_density_of_valence_states_at_300_K_per_cm3": 4.4e+20, "valence_top_at": "near k = (0, 0.44, 0.38)", "distance_to_the_next_valence_band_eV": 0.0}, "structure": {"cell": {"a": 10.01, "c": 17.75}, "sites": [["Tl", "18h", 0.1338, 0.8662, 0.0919], ["B", "18h", 0.1022, 0.8978, 0.2959], ["S", "18h", 0.1062, 0.8938, 0.7375], ["S", "18h", 0.1256, 0.8744, 0.4056]], "relaxed_in": "r²SCAN", "starting_structure": "a measured one from the Crystallography Open Database"}, "ground_state": {"method": "r²SCAN", "program": "dft", "energy_above_hull_meV_per_atom": 0, "magnetic_order": "none"}, "run_times": {"this_property": ["r²SCAN single point with band energies, 6 runs (24 atoms, 3×3×3 k-mesh): from 9 s (bands at 19 k-points) to 37 s (bands at 320 k-points) on 16 vCPUs (AMD EPYC), summing to 2.5 min.", "r²SCAN single point with band energies (24 atoms, 3×3×3 k-mesh, bands at 2 k-points): 13 s on 4 vCPUs (AMD EPYC).", "BoltzTraP2, band interpolation and Boltzmann transport (24 atoms, 9 bands, 413 irreducible k-points): 13 s on 4 vCPUs (AMD EPYC).", "Together these used 41 vCPU-minutes."]}}